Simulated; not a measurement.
{"series": "Loss of PMe3 from M(OMe)4(PMe3) as a neutral molecule, in the gas", "what_changes": "the central atom, M", "about": "These values are gathered from the members' own records, and the series may have further members that aren't given here. A pair of members is compared in the methods that have both. The methods disagree on it if two put it in opposite orders, each by more than any stated margin, and it's otherwise too close to tell if one is within that margin. Signs are counted likewise. A percentage is null where the mean size is within the margin. Agreement between methods doesn't show that they're right.", "quantities": [{"quantity": "the reaction's enthalpy at 298 K, in kJ/mol", "methods_and_checks": ["Single points, in Gaussian bases, on PBE0-D3(BJ) structures, with shared vibrational and spin–orbit terms. CCSD(T) is in a triple-zeta basis, with MP2's correction to quadruple zeta. A member may never have been made. The check that follows covers only the members that are marked as within it. On 25 measured binding enthalpies of neutral ligands (mostly CO on transition metals, and amines and ethers on group 13), ωB97M-V is off by a mean of 13 kJ/mol (12%), and misses the marks that were set beforehand."], "members": [{"member": "Ti(OMe)4(PMe3)", "ωB97M-V": 34.1, "PBE0-D3(BJ)": 38.0, "r²SCAN-D4": 36.3, "ωB97M(2)": 37.7, "CCSD(T)": 41.1}, {"member": "Zr(OMe)4(PMe3)", "ωB97M-V": 42.2, "PBE0-D3(BJ)": 47.4, "r²SCAN-D4": 45.2, "ωB97M(2)": 43.1, "CCSD(T)": 43.9}, {"member": "Hf(OMe)4(PMe3)", "ωB97M-V": 47.2, "PBE0-D3(BJ)": 51.1, "r²SCAN-D4": 49.6, "ωB97M(2)": 49.3, "CCSD(T)": 45.1}], "agreement": {"margin": 4.0, "all methods": {"on_each_member's_sign": {"agree": 3, "disagree": 0}, "on_each_pair's_order": {"agree": 0, "disagree": 0, "too_close_to_tell": 3}}, "PBE0-D3(BJ) against ωB97M-V": {"on_each_member's_sign": {"agree": 3, "disagree": 0}, "on_each_pair's_order": {"agree": 2, "disagree": 0, "too_close_to_tell": 1}, "mean_difference": 4.33, "mean_absolute_difference_as_percent_of_the_mean_size": 10.5, "mean_absolute_difference_in_changes_between_members_as_percent_of_their_mean_size": 9.9}, "r²SCAN-D4 against ωB97M-V": {"on_each_member's_sign": {"agree": 3, "disagree": 0}, "on_each_pair's_order": {"agree": 3, "disagree": 0}, "mean_difference": 2.53, "mean_absolute_difference_as_percent_of_the_mean_size": 6.2, "mean_absolute_difference_in_changes_between_members_as_percent_of_their_mean_size": 6.1}, "ωB97M(2) against ωB97M-V": {"on_each_member's_sign": {"agree": 3, "disagree": 0}, "on_each_pair's_order": {"agree": 3, "disagree": 0}, "mean_difference": 2.2, "mean_absolute_difference_as_percent_of_the_mean_size": 5.3, "mean_absolute_difference_in_changes_between_members_as_percent_of_their_mean_size": 20.6}, "CCSD(T) against ωB97M-V": {"on_each_member's_sign": {"agree": 3, "disagree": 0}, "on_each_pair's_order": {"agree": 0, "disagree": 0, "too_close_to_tell": 3}, "mean_difference": 2.2, "mean_absolute_difference_as_percent_of_the_mean_size": 8.7, "mean_absolute_difference_in_changes_between_members_as_percent_of_their_mean_size": 69.5}}}, {"quantity": "the length of the bond that breaks, in Å", "methods_and_checks": ["Relaxed in PBE0-D3(BJ), in the DFT code. On 33 measured gas-phase bond lengths, PBE0-D3(BJ) is off by a mean of 0.009 Å (0.5%), and passes the marks that were set beforehand."], "members": [{"member": "Ti(OMe)4(PMe3)", "PBE0-D3(BJ)": 2.76}, {"member": "Zr(OMe)4(PMe3)", "PBE0-D3(BJ)": 2.889}, {"member": "Hf(OMe)4(PMe3)", "PBE0-D3(BJ)": 2.836}]}]}